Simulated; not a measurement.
{"formula": "Y2Ti2O5S2", "space_group": "I4/mmm", "property": "phonon spectrum", "method": {"name": "harmonic phonons by finite displacements in r²SCAN", "program": "The DFT code for the forces and phonopy 4.13 for the dynamical matrices, with our own scripts for the force constants, their interpolation and the sums", "known_error": "In our tests of r²SCAN on insulators without moments, the highest optical frequency at Γ, without any longitudinal shift, was typically 1.3% from the measured one (91 crystals) and the entropy at 298 K 1.2% (62), with nine in ten within about 6 and 4%, but one soft polar mode was 30% too low. Those tests had phonopy's usual interpolation, and not this one, which hasn't been tested against measurement. It's least sure for the softest sound waves, which it can make too stiff or too soft, and so for the displacements, above all in layers, chains or molecules."}, "notes": ["The force constants are from frozen waves at 4 distinct wavevectors, on a superlattice that is at least 7 Å across. One further wave was calculated apart, and the interpolation doesn't use it.", "The LO–TO splitting is from Born charges and ε∞ found by perturbation theory with r²SCAN.", "The optical frequencies at Γ are without the shift of the longitudinal modes.", "On a superlattice under 10 Å across the displacements may be off by 5% or more, since it has few of the long waves on which they rest.", "The sums over the modes are given whether or not the crystal survives to each temperature, and leave out anharmonicity and thermal expansion.", "An instability between the calculated wavevectors could be missed, as could a weak one to a uniform strain.", "The Debye temperature is that of a Debye spectrum with the same mean frequency, and can lie far from the usual one, which rests on the sound waves.", "Wavevectors q are in the reciprocal axes of the conventional cell.", "The remaining notes are on the crystal's structure and ground state.", "The gap in r²SCAN is typically 20 to 30% too narrow, by our tests."], "values": {"has_imaginary_modes": false, "highest_frequency_cm-1": 1027, "optical_frequencies_at_gamma_cm-1": [75, 75, 136, 136, 142, 157, 157, 182, 225, 225, 226, 236, 236, 236, 236, 239, 239, 268, 268, 290, 295, 302, 360, 440, 530, 530, 531, 531, 584, 886], "highest_longitudinal_frequency_at_gamma_cm-1": 1027, "frequencies_at_zone_boundary_cm-1": {"q = (0, 0, 1)": [40, 40, 58, 58, 82, 102, 141, 141, 154, 154, 206, 226, 226, 236, 236, 236, 236, 238, 238, 268, 268, 290, 295, 302, 311, 361, 505, 530, 530, 531, 531, 584, 1027], "q = (1/2, 0, 1/2)": [107, 118, 120, 128, 144, 153, 153, 168, 186, 190, 224, 227, 236, 237, 243, 266, 283, 320, 325, 327, 359, 376, 376, 377, 378, 472, 473, 482, 486, 495, 591, 733, 848], "q = (1/2, 1/2, 0)": [132, 134, 148, 149, 150, 153, 160, 162, 162, 165, 178, 234, 240, 251, 262, 275, 285, 332, 335, 356, 357, 422, 422, 433, 433, 445, 453, 461, 507, 508, 629, 797, 855]}, "dispersion_cm-1": {"(ζ, 0, 0)": {"ζ = 0": [0, 0, 0, 75, 75, 136, 142, 148, 157, 157, 182, 225, 226, 226, 235, 235, 236, 239, 239, 268, 268, 290, 295, 302, 360, 430, 440, 530, 530, 531, 584, 685, 886], "ζ = 1/2*": [108, 118, 120, 128, 144, 153, 153, 167, 185, 190, 224, 233, 235, 236, 237, 274, 277, 322, 323, 327, 359, 376, 376, 378, 378, 472, 473, 482, 486, 495, 591, 733, 849], "ζ = 1": [40, 40, 58, 58, 82, 102, 141, 141, 154, 154, 206, 226, 226, 236, 236, 236, 236, 238, 238, 268, 268, 290, 295, 302, 311, 361, 505, 530, 530, 531, 531, 584, 1027]}, "(ζ, ζ, 0)": {"ζ = 0": [0, 0, 0, 75, 75, 136, 142, 148, 157, 157, 182, 225, 226, 226, 235, 235, 236, 239, 239, 268, 268, 290, 295, 302, 360, 430, 440, 530, 530, 531, 584, 685, 886], "ζ = 1/4*": [98, 111, 129, 135, 145, 162, 166, 194, 196, 214, 227, 238, 238, 245, 249, 259, 292, 302, 305, 313, 323, 332, 338, 357, 396, 450, 482, 482, 488, 492, 591, 747, 859], "ζ = 1/2": [132, 134, 148, 149, 150, 153, 160, 162, 162, 165, 178, 234, 240, 251, 262, 275, 285, 332, 335, 356, 357, 422, 422, 433, 433, 445, 453, 461, 507, 508, 629, 797, 855]}, "(0, 0, ζ)": {"ζ = 0": [0, 0, 0, 75, 75, 136, 136, 142, 157, 157, 198, 225, 225, 235, 235, 236, 236, 239, 239, 268, 268, 290, 295, 302, 312, 360, 505, 530, 530, 531, 531, 584, 1028], "ζ = 1/2*": [25, 25, 47, 68, 68, 127, 138, 138, 156, 156, 202, 226, 226, 235, 235, 236, 236, 239, 239, 268, 268, 290, 295, 302, 311, 360, 505, 530, 530, 531, 531, 584, 1027], "ζ = 1": [40, 40, 58, 58, 82, 102, 141, 141, 154, 154, 206, 226, 226, 236, 236, 236, 236, 238, 238, 268, 268, 290, 295, 302, 311, 361, 505, 530, 530, 531, 531, 584, 1027]}}, "density_of_states": {"bin_width_cm-1": 100, "percent_of_modes": [3, 26, 27, 18, 13, 6, 1, 3, 3, 0, 0]}, "mean_frequency_cm-1": 318, "mean_frequency_by_element_cm-1": {"Y": 166, "Ti": 317, "O": 407, "S": 249}, "debye_temperature_of_the_mean_frequency_K": 610, "widest_gap_cm-1": 51, "branch_groups": [{"branches": 32, "range_cm-1": [0, 797], "kinetic_energy_percent": {"O": 44, "S": 19, "Y": 19, "Ti": 19}}, {"branches": 1, "range_cm-1": [848, 1027], "kinetic_energy_percent": {"O": 93}}], "zero_point_energy_meV_per_atom": 59.2, "vibrational_free_energy_meV_per_atom": {"50 K": 59, "100 K": 58, "200 K": 48, "298 K": 31, "600 K": -60, "1000 K": -238}, "vibrational_entropy_J_per_K_mol_atoms": {"50 K": 0.9, "100 K": 4.5, "200 K": 13.3, "298 K": 20.7, "600 K": 36.2, "1000 K": 48.4}, "isochoric_heat_capacity_J_per_K_mol_atoms": {"50 K": 2.5, "100 K": 8.7, "200 K": 16.6, "298 K": 20.2, "600 K": 23.5, "1000 K": 24.4}, "isochoric_specific_heat_at_298_K_J_per_g_K": 0.531, "mean_on_site_force_constant_N_per_m": {"Y": 171, "Ti": 348, "O": 192, "S": 126}, "rms_displacement_along_one_axis_at_298_K_Å": {"Y": 0.068, "Ti": 0.063, "O": 0.083, "S": 0.074}, "rms_displacement_along_one_axis_at_0_K_Å": {"Y": 0.036, "Ti": 0.038, "O": 0.058, "S": 0.048}, "rms_displacement_by_axis_at_298_K_Å": {"Y": {"c": 0.078, "perpendicular to c": 0.063}, "Ti": {"c": 0.065, "perpendicular to c": 0.063}, "O": {"c": 0.082, "perpendicular to c": 0.083}, "S": {"c": 0.079, "perpendicular to c": 0.071}}}, "structure": {"cell": {"a": 3.77, "c": 22.965}, "sites": [["Y", "4e", 0, 0, 0.3339], ["Ti", "4e", 0, 0, 0.0783], ["O", "2a", 0, 0, 0], ["O", "8g", 0, 0.5, 0.0991], ["S", "4e", 0, 0, 0.2047]], "relaxed_in": "r²SCAN", "starting_structure": "a calculated one from the Materials Project"}, "ground_state": {"method": "r²SCAN", "program": "dft", "energy_above_hull_meV_per_atom": 0, "magnetic_order": "none"}, "notes_on_the_results": {"notes": ["For the interpolation, each force constant, apart from the dipoles' part, which is summed by Ewald's method, is shared among its pair's periodic images, with weights that fall as the seventh power of their distance, and the shares are then adjusted to meet Born and Huang's conditions of rotational invariance and zero stress. That leaves the modes at the superlattice's own wavevectors as they were calculated.", "Calculated apart, the lowest mode is 58 cm⁻¹ at q = (1/8, 1/8, 0), where the interpolation gives 57.", "The zone's boundary is listed only where a wave doubles the cell. The softest mode there has 51% of its kinetic energy on Y, 18% on S, 16% on Ti and 15% on O, and moves the atoms mostly perpendicular to c.", "The dispersion's lines are in the reciprocal axes of the conventional cell, and run from Γ up to the wave that doubles the primitive cell. A point with * is interpolated, which is least sure for the lowest branches, and can make a real mode imaginary, or an imaginary one real. At ζ = 0 the longitudinal modes have their shift for that direction. On a superlattice under 10 Å across, a low mode with * can be off by half or more, as one was in our test of HfVGe."]}, "run_times": {"this_property": ["r²SCAN single point, 2 runs (11 atoms): 14 s (200 k-points) and 17 s (160 k-points) on 4 vCPUs (AMD EPYC).", "r²SCAN single point, 38 runs: from 11 s (11 atoms, 200 k-points) to 1.8 min (88 atoms, 20 k-points) on 16 vCPUs (AMD EPYC), summing to 17 min.", "r²SCAN DFPT permittivity and Born charges with their ground state (11 atoms, 128 k-points, further k-points of its own for the field's response): 43 s on 4 vCPUs (Intel Xeon 6975P-C).", "phonopy, phonon spectrum and thermal properties from given force constants (11 atoms): 3 s on 4 vCPUs (AMD EPYC).", "phonopy, phonon spectrum and thermal properties from given force constants (11 atoms): 19 s on 1 vCPU (Intel Xeon).", "phonopy, phonon density of states from given force constants (11 atoms): 7 s on 1 vCPU (Intel Xeon).", "phonopy, phonon dispersion from given force constants (11 atoms): 1 s on 1 vCPU (Intel Xeon).", "Together these used 4.7 vCPU-hours."]}}